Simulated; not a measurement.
{"formula": "Rb2Al2Sb3", "space_group": "C2/m", "property": "Mössbauer parameters", "of": {"nucleus": "121Sb"}, "method": {"name": "r²SCAN+rVV10", "program": "dft", "known_error": "In our tests its isomer shifts missed 16 measured ones by 0.5 mm/s on average, and its quadrupole couplings missed 83 measured ones of various elements, three of them Sb's, by 10% in the median."}, "notes": ["The parameters are for atoms at rest. Velocities are for the γ ray of 37.13 keV. The coupling is eQVzz, for the ground level's tabulated quadrupole moment Q of −543 mb (Stone, IAEA, INDC(NDS)-0833, 2021). A site's number counts its element's sites in the structure's order.", "The isomer shift is against InSb, from the density at the nucleus by a straight line that is fitted to the measured shifts of 16 sites. In our tests that line put InSb itself at +0.47 mm/s, and not at zero. How well it ranks similar crystals hasn't been tested.", "Spin–orbit coupling is left out, which can move the gradients at and beside Sb. In our tests it moved some heavy elements' by next to nothing, and Bi's in Bi₂Se₃ by over half."], "values": {"sites": {"Sb1": {"isomer_shift_mm_per_s": 0.53, "quadrupole_coupling_mm_per_s": 4.13, "Vzz_1e21_V_per_m2": -9.41, "asymmetry": 0.49, "Vzz_axis": "at 79° to its shortest bond (to Al)"}, "Sb2": {"isomer_shift_mm_per_s": 0.43, "quadrupole_coupling_mm_per_s": -5.33, "Vzz_1e21_V_per_m2": 12.1, "asymmetry": 0.65, "Vzz_axis": "along b"}, "Sb3": {"isomer_shift_mm_per_s": 0.03, "quadrupole_coupling_mm_per_s": -14.91, "Vzz_1e21_V_per_m2": 34.0, "asymmetry": 0.45, "Vzz_axis": "towards a neighbouring Sb"}}, "mean_isomer_shift_mm_per_s": 0.33}, "structure": {"cell": {"a": 19.373, "b": 4.554, "c": 13.073, "beta": 124.67}, "sites": [["Rb", "4i", 0.1254, 0, 0.4792], ["Rb", "4i", 0.235, 0, 0.8454], ["Al", "4i", 0.0772, 0, 0.1362], ["Al", "4i", 0.4794, 0, 0.2089], ["Sb", "4i", 0.0894, 0, 0.9376], ["Sb", "4i", 0.3605, 0, 0.7265], ["Sb", "4i", 0.4357, 0, 0.3709]], "relaxed_in": "r²SCAN+rVV10", "starting_structure": "a calculated one from the Alexandria database"}, "ground_state": {"method": "r²SCAN+rVV10", "program": "dft", "energy_above_hull_meV_per_atom": 56, "magnetic_order": "none"}, "notes_on_the_results": {"notes": ["By Löwdin's projections, Sb1's valence shell holds 1.54 s and 3.79 p electrons, of which the p orbital along the axis of Vzz holds 1.37 electrons, and the two across it 1.21 each on average; Sb2's valence shell holds 1.57 s and 3.91 p electrons, of which the p orbital along the axis of Vzz holds 1.16 electrons, and the two across it 1.38 each on average; Sb3's valence shell holds 1.65 s and 3.91 p electrons, of which the p orbital along the axis of Vzz holds 0.99 electrons, and the two across it 1.46 each on average. These counts move charge from anions to cations, so they compare only between sites with like neighbours, and to about 0.03 electron. In our tests such counts followed large changes of a gradient, but not always those of about 10%. In a few test crystals an s electron was worth about −19 mm/s of shift, and a p electron +1."]}, "run_times": {"this_property": ["r²SCAN+rVV10 single point with electric field gradients, 2 runs (14 atoms): 27 s (225 k-points) and 33 s (400 k-points) on 16 vCPUs (Intel Xeon).", "r²SCAN+rVV10 single point (14 atoms, 225 k-points): 39 s on 16 vCPUs (Intel Xeon).", "Together these used 26 vCPU-minutes."]}}